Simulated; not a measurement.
{"formula": "La2AuAl", "space_group": "P4/mmm", "property": "electric field gradients and quadrupole couplings", "method": {"name": "r²SCAN", "program": "dft", "known_error": "These runs use's own PAW data, which differ from the ground state's."}, "notes": ["The gradients are for atoms at rest. Vzz is the tensor's principal value of largest size. A coupling is the size of eQVzz/h, for the isotope's tabulated quadrupole moment Q (Stone, IAEA, INDC(NDS)-0833, 2021).", "Spin–orbit coupling is left out, which can move the gradients at and beside Au. In our tests it moved some heavy elements' by next to nothing, and Bi's in Bi₂Se₃ by over half."], "caution": "Some of these results are doubtful; see the notes after them.", "values": {"sites": {"La": {"Vzz_1e21_V_per_m2": -3.4, "asymmetry": 0.0, "isotope": "139La", "quadrupole_coupling_size_MHz": 17.0, "highest_NQR_line_MHz": 3.63}, "Au": {"Vzz_1e21_V_per_m2": -0.71, "asymmetry": 0.0, "Vzz_axis": "along c", "isotope": "197Au", "quadrupole_coupling_size_MHz": 9.34, "highest_NQR_line_MHz": 4.67}, "Al": {"Vzz_1e21_V_per_m2": -1.81, "asymmetry": 0.0, "isotope": "27Al", "quadrupole_coupling_size_MHz": 6.41, "highest_NQR_line_MHz": 1.92}}}, "structure": {"cell": {"a": 3.716, "c": 7.921}, "sites": [["La", "2g", 0, 0, 0.2446], ["Au", "1c", 0.5, 0.5, 0], ["Al", "1d", 0.5, 0.5, 0.5]], "relaxed_in": "r²SCAN", "starting_structure": "a calculated one from the Alexandria database"}, "ground_state": {"method": "r²SCAN", "program": "dft", "energy_above_hull_meV_per_atom": 80, "magnetic_order": "none"}, "notes_on_the_results": {"notes": ["At Au, a coarser mesh of k-points changes the gradient by 10%.", "By Löwdin's projections in the DFT code, Au's d orbitals hold 9.61 electrons, and dxy + dx²−y² − (dxz + dyz)/2 − dz² is −0.01, with z along the axis of Vzz. These counts move charge from anions to cations, so they compare only between sites with like neighbours, and to about 0.03 electron. A positive imbalance makes Vzz more positive, but uneven p orbitals, which aren't counted, often outweigh it.", "The gradient at Au is less sure than the known error says. Those of linear gold(I) were 11 to 38% too small, and those of square-planar gold(III) up to 1.9 mm/s off, most of all where the measured one is near zero.", "At La and Al, a coarser mesh of k-points may change the gradient by up to a quarter, or by 0.04 × 10²¹ V/m² where it is small."]}, "run_times": {"this_property": ["r²SCAN single point with electric field gradients (4 atoms, 8,820 k-points): 2.2 min on 4 vCPUs (Intel Xeon).", "r²SCAN single point with electric field gradients on a coarser k-mesh as a check (4 atoms, 3,388 k-points): 24 s on 4 vCPUs (Intel Xeon).", "r²SCAN single point (4 atoms, 1,960 k-points): 18 s on 4 vCPUs (AMD EPYC).", "Together these used 12 vCPU-minutes."]}}